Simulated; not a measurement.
{"material": "amorphous SiO₂/largely crystalline HfO₂ with an oxide layer of 75% B and 25% Ag", "family": "dipole layers between amorphous silica and largely crystalline hafnia", "design": {"dopant": "Ag", "codopant": "B", "share": 75}, "added_cations_1e14_per_cm2": {"Ag": 1.81, "B": 5.44}, "method": "Learned potentials made this structure. NEP89 quenched the two films, and PET-MAD relaxed them, and then, with every mass set to 25 u, melted the middle of the stack at 5000 K, held it at 3200 K for 4.5 ps, cooled it to 1400 K in 9 ps and then to 100 K, and relaxed it. r²SCAN at 500 eV (PAW, Γ point, dipole correction) then relaxed it for up to 12 steps, towards 0.12 eV/Å. Atoms tagged 0 stayed where the potentials put them, and those tagged 2 moved as one body. The undoped stacks' and crystalline oxides' values were calculated beforehand in the DFT code, with the same PAW files. A threshold shift is the vacuum step of a blank, which is the same stack with a layer of HfO₂, less this stack's.", "check_against_measurements": "This method missed its check: for six elements, differences between mean shifts were 0.32 V off, where 0.25 was allowed and predicting no change gives 0.44. That supports a large change's direction, and not its size. The other quantities are unchecked. No measured shift was compared for Ag. No measured shift was compared for B.", "limits": "There is no silicon channel, gate metal or fixed charge, and the layer was put at the interface by hand. The potentials have no explicit long-range electrostatics. PET-MAD's energies favour large dipoles more than r²SCAN's do, so it probably exaggerates differences between layers. The slab's free faces can set its gap. The melt's height is fixed by an assumed volume for each oxide, which the added thickness mostly repeats.", "note": "This is one small glass. Its step scatters from glass to glass by 0.6 to 1.2 V, depending on the layer, so only the mean of many is a prediction. A state's shares are as the DFT code divides it among the atoms, and another division would give other shares.", "zero_of_the_shifts": "The blank only adds HfO₂ to HfO₂, which should shift nothing, yet its vacuum step lies 0.26 ± 0.05 V from that of the stack with no layer, for an unknown cause. So the zero of these shifts is unsure by about that much, and those from the blank were mostly more negative than the measured ones.", "threshold_shift_of_all_cells_V": {"mean": -0.613, "standard_error": 0.095, "cells": 127, "mean_from_the_stack_with_no_layer": -0.352}, "r2SCAN": {"vacuum_step_hafnia_less_silica_eV": -1.305, "slab_gap_eV": 3.547, "highest_filled_state_shares": {"O": 0.34, "Si": 0.0, "Hf": 0.01, "B": 0.02, "Ag": 0.62}, "lowest_empty_state_shares": {"O": 0.4, "Si": 0.0, "Hf": 0.6, "B": 0.0, "Ag": 0.0}, "threshold_shift_V": -0.524, "largest_force_left_eV_per_angstrom": 0.121, "dopants": {"Ag": {"effective_coordination_number": 5.0, "oxygen_bond_angstrom": 2.544, "share_of_its_oxygens_on_Si": 0.31, "share_of_its_oxygens_on_Hf": 0.77}, "B": {"effective_coordination_number": 2.96, "oxygen_bond_angstrom": 1.37, "share_of_its_oxygens_on_Si": 0.31, "share_of_its_oxygens_on_Hf": 0.56}}, "Si_O_Si_bridges": 45, "oxygens_on_one_Si": 6, "O_O_bonds": 0}, "structure_from_the_learned_potentials": {"cell_angstrom": [10.5, 10.5, 29.0], "elements": "O O Si O O Si O O O O Si Si O Si O O Si Si Si O Si O O O Si Si O O O O Si Si O O O O Si O O O O O Si O Si Si O Si O O O O Si O O O O O O O O Si O Si Si Si O O Si O O O O O Hf O O O O O O Hf Hf Hf Hf O Hf Hf O O O O O O O Hf O Hf O O O O O O Hf O Hf Hf O O Hf O Hf O O O O O Hf Hf Hf O O Hf O O O Hf O O O Hf Hf O O Hf O O O O Hf Hf O O O O O B O B B Ag Ag B O O O O B B O O", "tags": "100111001101111001110010100101000110100000010100001100010110011111110101211221212111122111112222212112211222112221221111111122221112212212112222111111111111111111", "positions_angstrom": [[8.354, 5.866, 13.877], [4.109, 6.675, 7.626], [1.584, 4.051, 8.15], [9.149, 9.338, 12.352], [7.085, 5.397, 11.439], [1.802, 4.029, 11.279], [2.352, 7.379, 5.873], [8.678, 5.124, 7.767], [3.528, 1.934, 10.187], [8.166, 3.738, 9.689], [1.629, 8.667, 6.594], [8.474, 5.492, 12.275], [1.157, 0.968, 17.914], [1.697, 8.625, 9.822], [7.874, 9.766, 10.1], [1.655, 8.47, 8.22], [7.398, 9.168, 8.683], [4.417, 8.922, 14.882], [8.231, 10.418, 11.548], [3.315, 3.804, 11.852], [3.836, 0.393, 6.451], [2.869, 3.189, 7.682], [3.176, 6.662, 13.29], [0.127, 3.354, 7.985], [2.002, 6.838, 12.21], [7.943, 5.652, 6.403], [7.91, 9.407, 5.583], [0.172, 8.623, 10.37], [6.96, 10.434, 7.762], [2.465, 7.495, 10.762], [5.672, 6.67, 8.046], [6.789, 10.482, 6.142], [5.194, 10.15, 5.901], [2.396, 10.074, 9.989], [4.728, 7.275, 14.904], [5.534, 3.272, 6.808], [10.064, 8.132, 11.8], [0.074, 8.82, 6.106], [6.182, 8.06, 8.742], [6.534, 6.389, 6.715], [7.602, 4.289, 5.53], [2.514, 9.981, 6.199], [3.943, 3.288, 6.452], [4.863, 10.261, 10.663], [9.007, 8.393, 6.308], [5.246, 0.09, 12.245], [3.984, 0.674, 8.057], [2.973, 6.073, 6.62], [8.116, 2.613, 7.433], [3.692, 1.853, 5.698], [0.806, 2.774, 11.54], [1.79, 4.354, 9.71], [9.042, 3.619, 8.281], [3.614, 4.779, 5.798], [7.008, 1.477, 5.497], [4.617, 9.602, 13.384], [8.846, 6.849, 5.756], [1.311, 5.385, 12.01], [3.818, 4.768, 17.512], [8.65, 8.45, 7.907], [5.913, 5.393, 9.014], [3.724, 0.429, 9.658], [9.169, 4.035, 12.165], [9.836, 2.556, 12.211], [4.379, 2.713, 11.32], [6.739, 4.487, 10.13], [9.245, 6.752, 11.601], [5.707, 3.346, 10.649], [7.038, 2.917, 6.267], [8.998, 1.362, 11.467], [1.665, 5.462, 7.372], [4.759, 1.634, 12.479], [0.471, 6.028, 23.496], [8.525, 3.788, 17.584], [2.491, 4.351, 19.293], [8.111, 7.77, 21.488], [5.391, 0.774, 21.683], [0.831, 7.823, 12.782], [8.156, 2.518, 23.442], [6.806, 9.415, 19.586], [0.466, 2.529, 23.502], [5.338, 9.548, 18.084], [2.833, 7.786, 19.413], [0.238, 6.245, 17.525], [5.464, 6.077, 18.188], [0.464, 9.531, 23.503], [6.864, 4.269, 23.069], [8.041, 7.766, 19.302], [9.316, 9.55, 19.836], [10.091, 2.076, 13.736], [9.546, 7.884, 17.866], [6.769, 6.177, 19.708], [8.111, 4.267, 21.484], [8.156, 9.515, 23.448], [5.39, 4.274, 21.679], [1.613, 7.78, 23.074], [0.141, 0.776, 21.686], [2.621, 0.852, 19.322], [2.861, 7.786, 21.487], [3.884, 2.583, 19.592], [9.126, 0.736, 17.833], [8.111, 0.766, 21.49], [5.39, 7.777, 21.681], [9.003, 2.546, 19.8], [5.065, 2.459, 17.721], [0.139, 7.779, 21.687], [4.275, 2.525, 21.968], [6.862, 7.77, 23.072], [3.885, 0.647, 17.766], [6.681, 7.797, 17.734], [1.611, 0.779, 23.077], [8.161, 6.014, 23.442], [9.527, 2.524, 21.971], [6.309, 0.98, 18.328], [5.714, 2.522, 23.496], [2.907, 9.531, 23.447], [3.69, 2.932, 16.13], [1.562, 9.343, 19.171], [7.876, 4.413, 19.452], [10.488, 9.743, 17.952], [10.382, 2.566, 18.049], [1.542, 6.261, 19.219], [4.191, 7.761, 17.966], [7.929, 0.626, 19.425], [2.862, 4.277, 21.483], [2.912, 6.029, 23.438], [2.909, 2.532, 23.445], [9.529, 6.023, 21.97], [0.931, 4.327, 17.799], [6.542, 2.952, 16.419], [4.023, 5.94, 19.845], [9.525, 9.526, 21.974], [6.86, 0.769, 23.074], [6.048, 3.883, 18.881], [5.718, 6.023, 23.493], [4.279, 6.026, 21.965], [9.287, 5.943, 19.647], [0.141, 4.274, 21.685], [1.364, 2.666, 19.628], [4.042, 9.594, 19.848], [1.616, 4.277, 23.072], [4.274, 9.526, 21.972], [5.714, 9.522, 23.5], [2.862, 0.783, 21.49], [3.634, 5.127, 15.086], [5.366, 9.56, 15.997], [1.656, 7.344, 16.602], [9.883, 2.767, 14.914], [8.984, 3.818, 14.835], [7.297, 3.974, 16.848], [9.061, 5.174, 14.894], [7.258, 7.359, 15.54], [2.176, 1.157, 15.635], [3.831, 6.324, 14.449], [0.041, 2.405, 16.01], [6.854, 0.041, 12.38], [9.725, 5.86, 15.836], [6.833, 5.287, 16.824], [1.719, 8.57, 15.96], [3.683, 4.28, 16.175], [0.69, 9.442, 16.1], [2.824, 9.045, 15.254]]}, "structure_after_r2SCAN": {"cell_angstrom": [10.5, 10.5, 29.0], "elements": "O O Si O O Si O O O O Si Si O Si O O Si Si Si O Si O O O Si Si O O O O Si Si O O O O Si O O O O O Si O Si Si O Si O O O O Si O O O O O O O O Si O Si Si Si O O Si O O O O O Hf O O O O O O Hf Hf Hf Hf O Hf Hf O O O O O O O Hf O Hf O O O O O O Hf O Hf Hf O O Hf O Hf O O O O O Hf Hf Hf O O Hf O O O Hf O O O Hf Hf O O Hf O O O O Hf Hf O O O O O B O B B Ag Ag B O O O O B B O O", "tags": "100111001101111001110010100101000110100000010100001100010110011111110101211221212111122111112222212112211222112221221111111122221112212212112222111111111111111111", "positions_angstrom": [[8.578, 6.26, 13.622], [4.109, 6.675, 7.626], [1.584, 4.051, 8.15], [9.108, 9.428, 12.325], [7.135, 5.526, 11.363], [1.834, 4.132, 11.289], [2.352, 7.379, 5.873], [8.678, 5.124, 7.767], [3.566, 2.048, 10.15], [8.155, 3.742, 9.673], [1.629, 8.667, 6.594], [8.582, 5.681, 12.075], [1.264, 1.451, 17.572], [1.687, 8.77, 9.787], [7.881, 9.8, 10.079], [1.655, 8.47, 8.22], [7.398, 9.168, 8.683], [4.504, 9.139, 14.712], [8.274, 10.545, 11.473], [3.353, 3.92, 11.831], [3.836, 0.393, 6.451], [2.869, 3.189, 7.682], [3.258, 7.05, 13.1], [0.127, 3.354, 7.985], [1.988, 6.991, 12.13], [7.943, 5.652, 6.403], [7.91, 9.407, 5.583], [0.177, 8.913, 10.333], [6.96, 10.434, 7.762], [2.397, 7.584, 10.66], [5.672, 6.67, 8.046], [6.789, 10.482, 6.142], [5.194, 10.15, 5.901], [2.43, 10.183, 9.978], [4.782, 7.493, 14.816], [5.534, 3.272, 6.808], [10.051, 8.282, 11.689], [0.074, 8.82, 6.106], [6.182, 8.06, 8.742], [6.534, 6.389, 6.715], [7.602, 4.289, 5.53], [2.514, 9.981, 6.199], [3.943, 3.288, 6.452], [4.949, 10.402, 10.575], [9.007, 8.393, 6.308], [5.316, 0.23, 12.148], [3.984, 0.674, 8.057], [2.973, 6.073, 6.62], [8.116, 2.613, 7.433], [3.692, 1.853, 5.698], [0.875, 2.864, 11.614], [1.775, 4.394, 9.709], [9.042, 3.619, 8.281], [3.614, 4.779, 5.798], [7.008, 1.477, 5.497], [4.71, 9.645, 13.171], [8.846, 6.849, 5.756], [1.374, 5.495, 12.03], [3.912, 5.226, 17.192], [8.65, 8.45, 7.907], [5.913, 5.393, 9.014], [3.752, 0.533, 9.646], [9.258, 4.212, 11.974], [9.83, 2.69, 12.108], [4.393, 2.808, 11.314], [6.763, 4.53, 10.127], [9.312, 6.895, 11.272], [5.76, 3.406, 10.71], [7.038, 2.917, 6.267], [9.097, 1.455, 11.311], [1.665, 5.462, 7.372], [4.721, 1.714, 12.468], [0.554, 6.569, 23.12], [8.613, 4.194, 17.235], [2.583, 4.841, 18.975], [8.194, 8.31, 21.112], [5.474, 1.314, 21.307], [0.778, 7.924, 12.7], [8.238, 3.058, 23.066], [6.882, 9.967, 19.246], [0.548, 3.069, 23.126], [5.417, 10.071, 17.763], [2.845, 8.288, 18.992], [0.209, 6.721, 17.445], [5.535, 6.611, 17.842], [0.547, 10.071, 23.127], [6.946, 4.809, 22.693], [8.078, 8.324, 18.944], [9.387, 10.093, 19.471], [9.847, 2.257, 13.659], [9.546, 8.446, 17.495], [6.863, 6.693, 19.361], [8.194, 4.807, 21.108], [8.238, 10.055, 23.072], [5.473, 4.814, 21.303], [1.696, 8.32, 22.698], [0.224, 1.317, 21.31], [2.712, 1.336, 18.975], [2.944, 8.326, 21.111], [3.982, 3.084, 19.25], [9.243, 1.247, 17.476], [8.194, 1.306, 21.114], [5.473, 8.318, 21.305], [9.098, 3.073, 19.45], [5.15, 2.952, 17.39], [0.221, 8.319, 21.311], [4.358, 3.065, 21.593], [6.944, 8.31, 22.696], [3.988, 1.125, 17.427], [6.751, 8.314, 17.396], [1.694, 1.319, 22.701], [8.243, 6.554, 23.067], [9.609, 3.064, 21.595], [6.429, 1.492, 17.923], [5.797, 3.063, 23.12], [2.99, 10.071, 23.071], [3.674, 3.325, 15.909], [1.61, 9.898, 18.928], [7.939, 4.922, 19.065], [10.584, 10.245, 17.625], [10.516, 3.06, 17.726], [1.592, 6.705, 19.061], [4.287, 8.28, 17.632], [8.03, 1.176, 19.045], [2.945, 4.817, 21.107], [2.995, 6.569, 23.062], [2.992, 3.072, 23.069], [9.611, 6.563, 21.594], [1.041, 4.84, 17.51], [6.559, 3.534, 16.047], [4.114, 6.473, 19.466], [9.607, 10.066, 21.598], [6.943, 1.309, 22.698], [6.139, 4.35, 18.57], [5.801, 6.563, 23.117], [4.362, 6.566, 21.589], [9.398, 6.462, 19.171], [0.223, 4.814, 21.309], [1.461, 3.146, 19.304], [4.109, 10.092, 19.483], [1.699, 4.817, 22.696], [4.357, 10.067, 21.596], [5.796, 10.062, 23.124], [2.944, 1.323, 21.114], [3.51, 5.441, 14.797], [5.46, 9.939, 15.696], [1.724, 8.004, 16.782], [9.93, 3.147, 14.707], [9.136, 4.267, 14.616], [7.398, 4.471, 16.514], [9.27, 5.618, 14.675], [7.656, 7.909, 15.308], [2.261, 1.55, 15.237], [3.852, 6.638, 14.258], [0.268, 2.918, 15.71], [6.918, 0.31, 12.292], [9.91, 6.333, 15.611], [7.025, 5.807, 16.603], [1.809, 9.039, 15.828], [3.664, 4.668, 15.912], [0.79, 9.924, 15.754], [2.923, 9.302, 15.069]]}, "run_times": ["melt and quench of 2 cells with the learned potential PET-MAD, 64 runs (162 atoms): 2,825 to 5,617 s each on 4 vCPUs (AMD EPYC, Intel Xeon).", "r²SCAN relaxation, 127 runs (162 atoms): 125 to 1,172 s each on 16 vCPUs (AMD EPYC, Intel Xeon).", "HSE06 single point, 4 runs (162 atoms): 470 to 717 s each on 16 vCPUs (AMD EPYC, Intel Xeon)."]}